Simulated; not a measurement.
{"formula": "SrAg3Au", "space_group": "Cmcm", "property": "relaxed structure and formation energy", "method": {"name": "r²SCAN", "program": "dft", "known_error": "On alloys and other crystals with few anions or none in our tests, it missed measured formation enthalpies by 0.05 eV per atom and volumes by 1.5% on average. Its competing phases and elements may have used any of our builds. Put on one zero, their energies agreed within 0.13 meV per atom in nine of ten, but about one magnetic run in fifty ended in another state."}, "notes": ["A learned potential took the relaxation's first steps, and DFT finished it. No distortion of lower symmetry was looked for, except any that an order of spins or orbitals brings, so the crystal may be unstable against one.", "The values with spin–orbit coupling rest on a further run, with no atom moved. All the others leave it out.", "The hull is built from a list of measured and predicted phases of these elements, in the same method. Most of those were relaxed by a learned potential and then loosely by DFT, which in a few left the potential's cell as it was.", "In our tests the cohesive energies of 22 transition metals missed by 0.4 eV per atom on average, and a compound carries its elements' errors in proportion.", "The states at the Fermi level are averaged over about 0.1 eV.", "A label such as Ag1 counts that element's sites, in the structure's order.", "The formation energy is relative to fcc Sr (ferromagnetic in r²SCAN, unlike the real metal; the moments lower that metal by about 8 meV per Sr atom), fcc Ag and fcc Au.", "Our list of phases has no other structure of this formula, so none was compared."], "structure": {"cell": {"a": 6.028, "b": 12.649, "c": 5.994}, "sites": [["Sr", "4c", 0, 0.2468, 0.25], ["Ag", "4c", 0, 0.863, 0.25], ["Ag", "8e", 0.2571, 0, 0], ["Au", "4c", 0, 0.6497, 0.25]], "relaxed_in": "r²SCAN", "before_relaxation": {"source": "a calculated one from the Alexandria database", "space_group": "Cmcm", "cell": {"a": 6.088, "b": 12.817, "c": 6.063}, "sites": [["Sr", "4c", 0, 0.2473, 0.25], ["Ag", "4c", 0, 0.8615, 0.25], ["Ag", "8e", 0.2562, 0, 0], ["Au", "4c", 0, 0.6494, 0.25]]}}, "values": {"formation_energy_eV_per_atom": -0.285, "energy_above_hull_meV_per_atom": 61, "cohesive_energy_eV_per_atom": 3.05, "band_gap_eV": 0.0, "states_at_fermi_level_per_eV_per_atom": 0.4, "unenhanced_sommerfeld_coefficient_mJ_per_K2_per_mol_of_atoms": 0.94, "density_g_per_cm3": 8.84, "volume_Å3_per_atom": 22.85, "magnetic_order": "none", "formation_energy_with_spin_orbit_eV_per_atom": -0.285, "band_gap_with_spin_orbit_eV": 0.0, "states_at_fermi_level_with_spin_orbit_per_eV_per_atom": 0.39, "dimensions_of_bonding": 3, "is_polar": false, "nearest_neighbours_Å": {"Ag–Au": 2.7, "Ag–Ag": 2.77, "Sr–Au": 3.25}, "neighbours": {"Sr": "4 Au (2 at 3.25 and 2 at 3.27 Å) and 12 Ag (4 at 3.30 to 3.35 and 8 at 3.79 to 3.83 Å)", "Ag1": "1 Au at 2.70 Å, 4 Ag at 2.77 Å and 4 Sr (2 at 3.30 and 2 at 3.35 Å)", "Ag2": "6 Ag at 2.77 to 3.10 Å, 2 Au at 2.82 Å and 4 Sr (2 at 3.79 and 2 at 3.83 Å)", "Au": "5 Ag (1 at 2.70 and 4 at 2.82 Å) and 4 Sr (2 at 3.25 and 2 at 3.27 Å)"}, "lowest_mixture_of_other_formulas": [{"formula": "SrAg5", "space_group": "P6/mmm", "share_of_atoms": 0.6, "formation_energy_eV_per_atom": -0.181, "structure_is_from": "the Materials Project"}, {"formula": "SrAu2", "space_group": "Imma", "share_of_atoms": 0.3, "formation_energy_eV_per_atom": -0.793, "structure_is_from": "the Materials Project"}, {"formula": "Ag", "share_of_atoms": 0.1}], "energy_above_that_mixture_meV_per_atom": 61}, "notes_on_the_results": {"notes": ["No lower state came from starting with parallel spins."]}, "run_times": {"relaxation_and_ground_state": ["The learned potential PET-MAD, first guess at the structure, which DFT may not use (10 atoms): 11 s on 4 vCPUs (AMD EPYC).", "r²SCAN single point, 5 runs (10 atoms): from 13 s (144 k-points, light settings) to 34 s (144 k-points, spin-polarised, light settings) on 4 vCPUs (Intel Xeon), summing to 1.9 min.", "r²SCAN relaxation, 2 runs (10 atoms, 5 steps): 13 s (200 k-points) and 21 s (420 k-points) on 16 vCPUs (Intel Xeon).", "r²SCAN single point with band energies (10 atoms, 200 k-points, bands at 186 k-points): 23 s on 16 vCPUs (Intel Xeon).", "r²SCAN single point with density of states (10 atoms, 90 k-points, 720-point k-mesh for the density of states): 18 s on 16 vCPUs (Intel Xeon).", "r²SCAN+SOC single point with density of states (10 atoms, 90 k-points, 720-point k-mesh for the density of states): 39 s on 16 vCPUs (Intel Xeon).", "Together these used 39 vCPU-minutes."]}}